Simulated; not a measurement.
{"formula": "CaAgBi2", "space_group": "P4/mmm", "property": "relaxed structure and formation energy", "method": {"name": "r²SCAN+rVV10", "program": "dft"}, "notes": ["A learned potential took the relaxation's first steps, and DFT finished it. No distortion of lower symmetry was looked for, except any that an order of spins or orbitals brings, so the crystal may be unstable against one.", "The values with spin–orbit coupling rest on a further run, with no atom moved. All the others leave it out.", "The hull is built from a list of measured and predicted phases of these elements, in the same method. Most of those were relaxed by a learned potential and then loosely by DFT, which in a few left the potential's cell as it was.", "In our tests the cohesive energies of 22 transition metals missed by 0.4 eV per atom on average, and a compound carries its elements' errors in proportion.", "Without spin–orbit coupling, which lowers free atoms of Tl, Pb, Bi and Po, the cohesive energy is too high.", "The states at the Fermi level are averaged over about 0.1 eV.", "The formation energy is relative to fcc Ca, fcc Ag and rhombohedral Bi."], "values": {"formation_energy_eV_per_atom": -0.382, "energy_above_hull_meV_per_atom": 106, "cohesive_energy_eV_per_atom": 3.0, "band_gap_eV": 0.0, "states_at_fermi_level_per_eV_per_atom": 0.39, "unenhanced_sommerfeld_coefficient_mJ_per_K2_per_mol_of_atoms": 0.91, "density_g_per_cm3": 8.88, "volume_Å3_per_atom": 26.45, "magnetic_order": "none", "formation_energy_with_spin_orbit_eV_per_atom": -0.376, "band_gap_with_spin_orbit_eV": 0.0, "states_at_fermi_level_with_spin_orbit_per_eV_per_atom": 0.36, "dimensions_of_bonding": 3, "is_polar": false, "nearest_neighbours_Å": {"Ag–Bi": 3.3, "Ca–Bi": 3.3}, "neighbours": {"Ca": "8 Bi at 3.30 Å and 4 Ag at 3.45 Å [cuboctahedron]", "Ag": "8 Bi at 3.30 Å and 4 Ca at 3.45 Å", "Bi": "4 Ca at 3.30 Å, 4 Ag at 3.30 Å and 4 Bi at 3.45 Å [cuboctahedron]"}, "lowest_mixture_of_other_formulas": [{"formula": "CaAgBi", "space_group": "P6_3mc", "share_of_atoms": 0.75, "formation_energy_eV_per_atom": -0.65, "structure_is_from": "the Materials Project"}, {"formula": "Bi", "share_of_atoms": 0.25}], "energy_above_that_mixture_meV_per_atom": 106}, "structure": {"cell": {"a": 4.885, "c": 4.434}, "sites": [["Ca", "1a", 0, 0, 0], ["Ag", "1c", 0.5, 0.5, 0], ["Bi", "2e", 0, 0.5, 0.5]], "relaxed_in": "r²SCAN+rVV10", "before_relaxation": {"source": "a calculated one from the Alexandria database", "space_group": "P4/mmm", "cell": {"a": 4.954, "c": 4.471}, "sites": [["Ca", "1a", 0, 0, 0], ["Ag", "1c", 0.5, 0.5, 0], ["Bi", "2e", 0, 0.5, 0.5]]}}, "notes_on_the_results": {"notes": ["Another structure of this formula, one from Alexandria in space group P4/nmm, lies 62 meV per atom below the crystal. That structure has a formation energy of −0.444 eV per atom and 26.7 Å³ per atom, and is listed with 8 atoms in its primitive cell. On its own mesh of k-points, that structure's gap is zero in r²SCAN+rVV10.", "No moments survive from a start with parallel spins."], "on_the_method": {"known_error": "On compounds with a large volume per atom in our tests, it missed measured formation enthalpies by 0.06 eV per atom and volumes by 1.7% on average. Its competing phases and elements may have used any of our builds. Put on one zero, their energies agreed within 0.13 meV per atom in nine of ten, but about one magnetic run in fifty ended in another state."}}, "run_times": {"relaxation_and_ground_state": ["The learned potential PET-MAD, first guess at the structure, which DFT may not use (4 atoms): 14 s on 4 vCPUs (AMD EPYC).", "r²SCAN+rVV10 single point, 3 runs (4 atoms): from 8 s (288 k-points, light settings) to 11 s (5×5×5 k-mesh, spin-polarised) on 4 vCPUs (Intel Xeon), summing to 28 s.", "r²SCAN+rVV10 relaxation (4 atoms, 360 k-points, 5 steps): 14 s on 4 vCPUs (Intel Xeon).", "r²SCAN+rVV10 relaxation (4 atoms, 1,960 k-points, 5 steps): 13 s on 16 vCPUs (Intel Xeon).", "r²SCAN+rVV10 single point with band energies (4 atoms, 384 k-points, bands at 207 k-points): 18 s on 4 vCPUs (Intel Xeon).", "r²SCAN+rVV10 single point with density of states (4 atoms, 1,372 k-points): 18 s on 4 vCPUs (Intel Xeon).", "r²SCAN+rVV10+SOC single point with density of states (4 atoms, 1,372 k-points): 28 s on 16 vCPUs (Intel Xeon).", "Together these used 17 vCPU-minutes."]}}